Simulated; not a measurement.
{"material": "amorphous Si₃₉Ca₃₇B₂₄ oxide", "nominal_atomic_percent": {"B": 9.56, "Ca": 14.74, "O": 60.16, "Si": 15.54}, "how_its_cells_were_made": "The learned potential PET-MAD-S 1.6 cooled 6 melts of about 103 atoms (starting temperature 3700 to 4100 K) at 100 to 110 K/ps, with its pressure corrected to DFT's, to 45% of their starting temperature, and then to 300 K in a few ps. VASP, in r²SCAN+rVV10 without spin, then relaxed each glass's atoms and volume at 0 K. Springs kept the hot anions from pairing. So fast a quench leaves more disorder than a real glass has, and the composition may really crystallise or unmix.", "cell": "Number 5 of 6. One cell's values scatter about the glass's.", "atoms_in_the_cell": {"B": 10, "Ca": 16, "O": 63, "Si": 16}, "structure": {"method": "A learned potential's quench, last relaxed in r²SCAN+rVV10 by our DFT code.", "cubic_cell_side_angstrom": 11.023, "positions_angstrom": {"B": [[10.09, 3.43, 2.72], [4.0, 4.89, 1.8], [5.44, 7.03, 2.32], [6.97, 3.49, 8.92], [10.32, 9.84, 4.45], [7.01, 0.77, 4.14], [9.38, 6.23, 6.41], [8.33, 10.33, 5.69], [9.66, 8.74, 2.28], [1.81, 2.12, 10.17]], "Ca": [[5.0, 10.35, 6.05], [1.44, 9.29, 3.03], [5.42, 6.31, 10.19], [7.84, 4.19, 5.12], [4.29, 2.81, 10.04], [2.28, 2.1, 2.22], [7.81, 7.93, 4.24], [7.59, 8.53, 0.36], [0.89, 4.83, 4.78], [4.5, 6.36, 4.79], [2.49, 10.48, 8.35], [9.45, 0.71, 2.09], [0.28, 0.92, 5.96], [0.88, 4.54, 0.8], [8.19, 8.14, 8.18], [7.04, 3.51, 1.56]], "O": [[10.91, 10.91, 3.88], [10.41, 4.87, 2.73], [10.0, 6.46, 7.7], [6.7, 10.65, 10.17], [9.67, 9.91, 5.71], [9.91, 5.34, 5.57], [3.75, 3.25, 7.46], [8.51, 9.54, 2.2], [6.89, 0.82, 2.76], [8.16, 1.57, 0.43], [10.16, 8.66, 3.73], [5.95, 7.24, 1.1], [5.72, 4.33, 8.77], [2.31, 2.95, 0.11], [10.77, 9.28, 1.43], [0.37, 0.21, 8.11], [8.1, 0.16, 4.6], [6.48, 2.13, 9.28], [9.37, 2.23, 6.09], [9.39, 7.35, 1.89], [3.8, 2.91, 4.93], [1.47, 2.93, 5.91], [2.16, 7.9, 7.58], [2.99, 8.44, 1.23], [10.15, 5.24, 10.04], [4.07, 9.94, 10.44], [2.99, 7.07, 9.96], [8.56, 5.12, 1.02], [8.23, 6.92, 6.23], [7.75, 3.52, 7.71], [1.19, 8.93, 10.34], [3.98, 8.41, 5.75], [7.78, 6.58, 9.9], [6.0, 1.3, 4.93], [4.76, 4.47, 0.72], [2.54, 10.93, 1.58], [7.98, 5.79, 3.49], [6.03, 8.38, 9.33], [4.84, 10.54, 8.15], [5.61, 1.5, 0.56], [10.55, 0.04, 10.64], [0.45, 2.27, 9.92], [0.12, 2.67, 2.32], [1.32, 5.52, 8.6], [5.04, 10.19, 1.79], [4.45, 1.55, 2.89], [2.21, 6.55, 5.27], [1.13, 6.67, 0.84], [8.87, 2.99, 3.01], [7.68, 3.98, 10.08], [10.4, 3.82, 7.9], [7.35, 9.75, 6.37], [5.77, 7.69, 3.46], [1.48, 9.2, 5.3], [4.43, 6.03, 2.52], [6.08, 3.58, 3.59], [9.25, 1.59, 8.74], [9.47, 8.76, 10.06], [2.86, 4.31, 2.3], [2.65, 1.32, 9.51], [3.88, 5.84, 7.93], [3.01, 0.81, 6.4], [5.58, 4.85, 6.11]], "Si": [[8.55, 5.31, 10.42], [10.74, 5.25, 8.5], [2.54, 6.59, 8.45], [10.69, 9.44, 10.8], [10.67, 0.98, 9.3], [9.1, 5.86, 2.39], [4.79, 4.54, 7.43], [2.4, 8.05, 5.9], [2.0, 7.72, 0.11], [5.48, 0.7, 1.96], [9.19, 2.75, 7.57], [5.41, 9.85, 9.44], [3.62, 9.94, 0.96], [6.96, 1.2, 10.51], [5.09, 2.49, 4.12], [2.95, 2.4, 6.26]]}}, "density": {"method": "The volume that VASP's r²SCAN+rVV10 gave after the learned potential's quench.", "known_error": "It was 4% from the measured density (root mean square) in 45 oxide glasses and dense films.", "g_per_cm3": 2.74}, "thermal_conductivity": {"method": "Calculated by the harmonic theory of Allen and Feldman, in r²SCAN+rVV10 without spin, by our plane-wave PAW DFT code. That relaxed the cell's atoms again at its volume, to 0.003 eV/Å, and found its force constants by perturbation theory, at 500 eV and Γ. They were interpolated to 4×4×4 wavevectors, with the long-ranged forces of the Born charges. A mode's diffusivity sums its couplings to the others by the heat flux, and we gave that sum's delta function a Gaussian's standard deviation of 1.3 meV, which is four spacings of the lower half of the modes. The modes have Bose–Einstein statistics, and the structure is frozen at every temperature. Anharmonicity, the long free paths of sound waves, any electrons' heat and a film's interfaces are left out.", "known_error": "It usually reads low, and it failed its check on films. For about 55 bulk oxide glasses at room temperature, it gave a median 0.8 of the measured value, and 0.65 to 1.1 for eight in ten. About a quarter of those were measured as diffusivities, which we multiplied by our own heat capacities. For 19 oxide and nitride films the median was 0.8 too, but that range was 0.5 to 1.6, and it predicted the changes between one laboratory's films no better than assuming none. In–Zn and In–Ga–Zn oxides read 0.45 to 0.75, and no oxide of Hf or Zr could be checked. Other temperatures are nearly unchecked, and the cold values can be much lower still, as Si₃N₄'s was at 100 K.", "at_300_k_w_per_m_k": 0.774, "along_x_y_and_z_at_300_k_w_per_m_k": [0.795, 0.795, 0.733], "by_temperature_w_per_m_k": {"100 K": 0.434, "150 K": 0.577, "200 K": 0.668, "250 K": 0.73, "300 K": 0.774, "400 K": 0.834, "500 K": 0.87, "600 K": 0.894}}, "dielectric_response": {"method": "Perturbation theory in r²SCAN+rVV10 by our DFT code, on a shifted 2×2×2 mesh, with the ions' part from the harmonic modes at Γ. One soft mode can dominate that part in a cell.", "known_error": "These weren't themselves checked against measurements. In 356 oxide cells both constants were a median 2% above those of a method in VASP, whose static constant erred by about 25% against measured oxides. That one was 1.6 to 1.8 times too high for five of nine films with much La or Zr, and only 0.4 to 0.6 of the four highest measured constants, those of Nb₂O₅, SrTa₂O₆, LaLuO₃ and a bismuth borate.", "electronic_dielectric_constant": 2.65, "static_dielectric_constant": 7.99, "mean_born_charges_e": {"B": 2.14, "Ca": 2.37, "O": -1.73, "Si": 3.11}}, "run_times": ["r²SCAN+rVV10 relaxation, perturbation theory with a field and Allen–Feldman sums in our DFT code (105 atoms): 398 s on 16 vCPUs (AMD EPYC)."]}